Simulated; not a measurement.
{"material": "amorphous SiO₂/largely crystalline HfO₂ with an oxide layer of 75% Ta and 25% Mo", "family": "dipole layers between amorphous silica and largely crystalline hafnia", "design": {"dopant": "Mo", "codopant": "Ta", "share": 75}, "added_cations_1e14_per_cm2": {"Mo": 1.81, "Ta": 5.44}, "method": "Learned potentials made this structure. NEP89 quenched the two films, and PET-MAD relaxed them, and then, with every mass set to 25 u, melted the middle of the stack at 5000 K, held it at 3200 K for 4.5 ps, cooled it to 1400 K in 9 ps and then to 100 K, and relaxed it. r²SCAN at 500 eV (PAW, Γ point, dipole correction) then relaxed it for up to 12 steps, towards 0.12 eV/Å. Atoms tagged 0 stayed where the potentials put them, and those tagged 2 moved as one body. The undoped stacks' and crystalline oxides' values were calculated beforehand in the DFT code, with the same PAW files. A threshold shift is the vacuum step of a blank, which is the same stack with a layer of HfO₂, less this stack's.", "check_against_measurements": "This method missed its check: for six elements, differences between mean shifts were 0.32 V off, where 0.25 was allowed and predicting no change gives 0.44. That supports a large change's direction, and not its size. The other quantities are unchecked. No measured shift was compared for Mo.", "limits": "There is no silicon channel, gate metal or fixed charge, and the layer was put at the interface by hand. The potentials have no explicit long-range electrostatics. PET-MAD's energies favour large dipoles more than r²SCAN's do, so it probably exaggerates differences between layers. The slab's free faces can set its gap. The melt's height is fixed by an assumed volume for each oxide, which the added thickness mostly repeats.", "note": "This is one small glass. Its step scatters from glass to glass by 0.6 to 1.2 V, depending on the layer, so only the mean of many is a prediction. A state's shares are as the DFT code divides it among the atoms, and another division would give other shares.", "zero_of_the_shifts": "The blank only adds HfO₂ to HfO₂, which should shift nothing, yet its vacuum step lies 0.26 ± 0.05 V from that of the stack with no layer, for an unknown cause. So the zero of these shifts is unsure by about that much, and those from the blank were mostly more negative than the measured ones.", "threshold_shift_of_all_cells_V": {"mean": -0.332, "standard_error": 0.071, "cells": 123, "mean_from_the_stack_with_no_layer": -0.061}, "r2SCAN": {"vacuum_step_hafnia_less_silica_eV": -1.735, "slab_gap_eV": 2.787, "highest_filled_state_shares": {"O": 0.96, "Si": 0.0, "Hf": 0.04, "Ta": 0.0, "Mo": 0.0}, "lowest_empty_state_shares": {"O": 0.38, "Si": 0.01, "Hf": 0.02, "Ta": 0.03, "Mo": 0.55}, "threshold_shift_V": 0.04, "largest_force_left_eV_per_angstrom": 0.373, "dopants": {"Mo": {"effective_coordination_number": 4.13, "oxygen_bond_angstrom": 1.803, "share_of_its_oxygens_on_Si": 0.1, "share_of_its_oxygens_on_Hf": 0.7}, "Ta": {"effective_coordination_number": 4.58, "oxygen_bond_angstrom": 1.908, "share_of_its_oxygens_on_Si": 0.27, "share_of_its_oxygens_on_Hf": 0.62}}, "Si_O_Si_bridges": 43, "oxygens_on_one_Si": 10, "O_O_bonds": 0}, "structure_from_the_learned_potentials": {"cell_angstrom": [10.5, 10.5, 30.0], "elements": "O O O O O Si Si O O O O O O O Si O O Si O O O Si Si Si Si O O Si O O O Si O Si O O O O O O O Si O O O Si O Si O O Si Si O O Si O Si O O Si Si O O O Si O Si O O Si O Si O O O O Hf Hf O Hf Hf O O O O O O O O Hf O O Hf Hf O Hf O Hf Hf O O O Hf O Hf Hf O Hf O Hf O O O O Hf O Hf Hf O Hf O Hf O Hf O O O O O O O O O O O O O O O Hf Hf Hf O O Ta Ta O Mo Mo Ta O O Ta O O O O O O O O Ta O O O O O O O O Ta O O", "tags": "00010000110000011110000101110100111110010010011010111110110100111001111021121221221111122221212221111121122211212212122211121112221211222121211211111111111111111111111111111", "positions_angstrom": [[8.595, 2.858, 5.193], [7.49, 2.323, 7.503], [4.572, 2.184, 7.787], [0.775, 9.735, 12.625], [8.938, 7.068, 8.444], [7.246, 3.088, 6.094], [4.482, 1.883, 6.198], [7.182, 4.684, 6.376], [7.332, 3.699, 11.7], [6.024, 0.239, 9.309], [0.291, 10.341, 7.857], [3.583, 8.041, 5.741], [9.866, 8.601, 6.151], [5.073, 6.066, 6.305], [10.054, 2.414, 5.795], [9.967, 4.76, 11.565], [2.099, 5.297, 11.954], [4.914, 1.452, 9.202], [1.358, 4.461, 18.737], [5.875, 2.416, 5.514], [7.478, 7.368, 6.343], [3.532, 6.531, 6.345], [8.811, 2.454, 8.425], [5.904, 9.472, 10.358], [6.568, 6.095, 6.88], [8.728, 3.715, 9.443], [1.942, 9.121, 10.317], [4.092, 4.643, 15.46], [2.935, 6.519, 7.866], [3.513, 4.9, 9.804], [10.207, 0.818, 5.457], [3.209, 9.513, 6.328], [4.637, 4.162, 12.036], [0.613, 8.912, 11.218], [0.666, 9.008, 15.353], [3.044, 3.485, 15.022], [9.002, 1.146, 9.334], [2.65, 5.409, 5.531], [6.499, 6.269, 8.501], [5.478, 2.637, 10.126], [4.184, 0.282, 5.953], [2.167, 3.931, 6.072], [1.012, 5.683, 9.607], [8.343, 9.506, 7.97], [10.048, 2.59, 7.405], [7.612, 6.968, 9.462], [3.528, 0.727, 9.714], [9.527, 10.202, 8.867], [7.94, 5.975, 10.663], [0.786, 3.398, 5.369], [3.638, 5.227, 11.374], [2.288, 2.381, 15.948], [9.908, 9.418, 10.238], [4.486, 8.771, 10.028], [0.704, 5.771, 11.212], [2.064, 4.099, 7.707], [3.221, 9.625, 9.506], [2.039, 1.002, 15.165], [1.741, 9.798, 5.733], [8.506, 4.47, 10.862], [8.673, 8.107, 7.175], [3.147, 9.31, 7.931], [0.373, 7.326, 11.55], [5.792, 10.016, 11.888], [5.006, 0.444, 13.023], [3.262, 2.797, 5.668], [2.335, 5.307, 8.777], [7.062, 8.358, 10.114], [5.601, 1.916, 12.671], [5.804, 3.116, 11.631], [8.846, 6.674, 16.462], [0.245, 10.005, 6.267], [3.924, 2.719, 24.74], [8.786, 3.15, 17.253], [8.646, 9.423, 16.796], [1.482, 2.718, 24.801], [10.343, 8.001, 16.816], [2.631, 4.468, 24.375], [9.132, 7.968, 22.786], [2.526, 6.114, 18.198], [0.043, 6.217, 23.277], [9.172, 9.723, 24.737], [2.425, 9.098, 20.635], [2.527, 10.468, 18.211], [7.233, 8.055, 19.002], [10.346, 0.715, 18.881], [5.869, 2.91, 18.324], [9.172, 2.722, 24.739], [6.73, 2.72, 24.794], [2.63, 0.968, 24.374], [6.411, 0.97, 22.976], [10.218, 6.317, 21.196], [7.877, 4.469, 24.368], [3.203, 4.482, 20.867], [1.482, 9.716, 24.8], [0.045, 2.72, 23.271], [9.134, 0.976, 22.783], [8.997, 0.82, 17.362], [6.41, 9.931, 19.488], [10.41, 9.861, 21.111], [7.086, 1.205, 16.522], [5.334, 0.34, 14.605], [2.631, 7.966, 24.377], [7.684, 6.03, 20.634], [9.271, 4.529, 20.685], [5.293, 6.22, 23.267], [6.407, 4.47, 22.977], [7.878, 7.969, 24.369], [7.864, 10.357, 14.141], [1.047, 9.558, 19.396], [3.884, 0.97, 22.789], [9.993, 8.226, 18.949], [6.731, 6.22, 24.792], [3.924, 9.722, 24.746], [8.802, 7.77, 20.637], [3.882, 7.974, 22.79], [3.872, 7.832, 20.709], [7.88, 0.97, 24.366], [1.159, 0.969, 22.985], [0.046, 9.717, 23.27], [2.486, 6.273, 20.315], [9.156, 0.929, 20.647], [4.981, 3.24, 20.915], [5.293, 2.72, 23.268], [7.673, 3.389, 20.426], [10.205, 2.708, 21.105], [0.77, 6.033, 16.785], [1.157, 4.47, 22.989], [1.484, 6.217, 24.807], [3.927, 6.22, 24.743], [7.694, 2.976, 14.753], [6.732, 9.72, 24.794], [4.975, 6.003, 21.112], [1.757, 8.094, 17.85], [9.129, 4.476, 22.784], [3.88, 4.474, 22.787], [9.172, 6.219, 24.748], [7.914, 9.674, 20.872], [1.159, 7.964, 22.988], [6.514, 9.618, 15.527], [5.293, 9.721, 23.271], [6.218, 4.629, 19.952], [9.788, 1.239, 15.508], [6.409, 7.971, 22.978], [1.976, 9.817, 14.146], [4.344, 7.359, 13.429], [3.525, 5.548, 16.645], [4.081, 2.392, 18.974], [8.614, 1.507, 14.181], [3.602, 9.188, 17.453], [5.446, 9.808, 17.52], [4.385, 6.658, 11.683], [6.924, 3.09, 16.697], [6.202, 7.655, 16.324], [9.352, 5.163, 18.761], [0.911, 3.026, 16.501], [6.713, 5.178, 17.925], [2.683, 2.596, 20.083], [4.794, 0.9, 19.489], [4.334, 5.724, 14.279], [9.426, 1.826, 12.74], [0.003, 4.448, 17.476], [5.255, 9.303, 20.979], [3.422, 0.094, 12.991], [4.072, 4.549, 19.044], [3.363, 9.13, 15.655], [2.653, 8.07, 13.511], [4.095, 7.645, 18.617], [3.328, 2.27, 17.292], [5.776, 8.339, 13.987], [7.313, 6.884, 17.497], [5.51, 3.943, 15.772], [7.788, 0.899, 19.072]]}, "structure_after_r2SCAN": {"cell_angstrom": [10.5, 10.5, 30.0], "elements": "O O O O O Si Si O O O O O O O Si O O Si O O O Si Si Si Si O O Si O O O Si O Si O O O O O O O Si O O O Si O Si O O Si Si O O Si O Si O O Si Si O O O Si O Si O O Si O Si O O O O Hf Hf O Hf Hf O O O O O O O O Hf O O Hf Hf O Hf O Hf Hf O O O Hf O Hf Hf O Hf O Hf O O O O Hf O Hf Hf O Hf O Hf O Hf O O O O O O O O O O O O O O O Hf Hf Hf O O Ta Ta O Mo Mo Ta O O Ta O O O O O O O O Ta O O O O O O O O Ta O O", "tags": "00010000110000011110000101110100111110010010011010111110110100111001111021121221221111122221212221111121122211212212122211121112221211222121211211111111111111111111111111111", "positions_angstrom": [[8.595, 2.858, 5.193], [7.49, 2.323, 7.503], [4.572, 2.184, 7.787], [0.87, 9.603, 12.577], [8.938, 7.068, 8.444], [7.246, 3.088, 6.094], [4.482, 1.883, 6.198], [7.182, 4.684, 6.376], [7.322, 3.68, 11.721], [5.994, 0.118, 9.115], [0.291, 10.341, 7.857], [3.583, 8.041, 5.741], [9.866, 8.601, 6.151], [5.073, 6.066, 6.305], [10.054, 2.414, 5.795], [9.972, 4.698, 11.582], [2.11, 5.256, 11.952], [4.937, 1.379, 9.156], [1.957, 3.856, 18.625], [5.875, 2.416, 5.514], [7.478, 7.368, 6.343], [3.532, 6.531, 6.345], [8.811, 2.454, 8.425], [5.962, 9.421, 10.25], [6.568, 6.095, 6.88], [8.721, 3.702, 9.453], [1.963, 9.02, 10.265], [4.7, 4.086, 15.267], [2.935, 6.519, 7.866], [3.517, 4.909, 9.797], [10.207, 0.818, 5.457], [3.209, 9.513, 6.328], [4.522, 3.9, 11.961], [0.633, 8.816, 11.14], [1.308, 8.514, 15.265], [3.656, 2.9, 14.861], [8.992, 1.14, 9.336], [2.65, 5.409, 5.531], [6.499, 6.269, 8.501], [5.611, 2.462, 10.134], [4.184, 0.282, 5.953], [2.167, 3.931, 6.072], [0.999, 5.637, 9.605], [8.343, 9.506, 7.97], [10.048, 2.59, 7.405], [7.635, 6.922, 9.453], [3.561, 0.675, 9.727], [9.527, 10.202, 8.867], [7.961, 5.945, 10.665], [0.786, 3.398, 5.369], [3.656, 5.132, 11.384], [2.973, 1.795, 15.852], [9.924, 9.41, 10.236], [4.514, 8.719, 10.072], [0.711, 5.702, 11.209], [2.064, 4.099, 7.707], [3.258, 9.572, 9.509], [2.715, 0.37, 15.199], [1.741, 9.798, 5.733], [8.503, 4.438, 10.878], [8.673, 8.107, 7.175], [3.147, 9.31, 7.931], [0.35, 7.258, 11.525], [6.065, 10.053, 11.732], [5.246, 0.3, 12.934], [3.262, 2.797, 5.668], [2.335, 5.307, 8.777], [7.118, 8.321, 10.064], [5.721, 1.845, 12.758], [5.83, 2.998, 11.638], [9.479, 6.103, 16.215], [0.245, 10.005, 6.267], [4.549, 2.073, 24.51], [9.432, 2.551, 17.036], [9.35, 8.859, 16.583], [2.108, 2.072, 24.57], [10.964, 7.405, 16.629], [3.257, 3.822, 24.145], [9.757, 7.321, 22.556], [3.124, 5.49, 18.038], [0.668, 5.571, 23.046], [9.798, 9.077, 24.506], [3.094, 8.484, 20.405], [3.245, 9.787, 17.927], [7.892, 7.452, 18.7], [11.018, 0.08, 18.602], [6.54, 2.34, 18.138], [9.797, 2.076, 24.509], [7.356, 2.074, 24.563], [3.256, 0.321, 24.144], [7.037, 0.324, 22.745], [10.851, 5.677, 20.964], [8.503, 3.823, 24.137], [3.821, 3.857, 20.647], [2.107, 9.07, 24.569], [0.67, 2.073, 23.04], [9.76, 0.33, 22.552], [9.667, 0.248, 17.076], [7.093, 9.317, 19.241], [11.086, 9.227, 20.864], [7.715, 0.658, 16.26], [5.688, -0.068, 14.462], [3.256, 7.32, 24.146], [8.305, 5.439, 20.406], [9.888, 3.889, 20.465], [5.918, 5.574, 23.036], [7.033, 3.824, 22.746], [8.504, 7.323, 24.138], [8.286, 9.979, 13.834], [1.748, 8.95, 19.14], [4.509, 0.324, 22.558], [10.672, 7.608, 18.725], [7.357, 5.574, 24.562], [4.55, 9.076, 24.516], [9.457, 7.128, 20.394], [4.508, 7.328, 22.559], [4.535, 7.219, 20.499], [8.506, 0.324, 24.136], [1.785, 0.323, 22.754], [0.672, 9.071, 23.039], [3.128, 5.668, 20.138], [9.837, 0.267, 20.387], [5.625, 2.626, 20.668], [5.919, 2.073, 23.037], [8.274, 2.799, 20.19], [10.823, 2.066, 20.865], [1.387, 5.406, 16.61], [1.783, 3.824, 22.759], [2.109, 5.571, 24.577], [4.552, 5.574, 24.513], [8.333, 2.55, 14.569], [7.357, 9.074, 24.564], [5.612, 5.379, 20.898], [2.424, 7.451, 17.638], [9.754, 3.829, 22.554], [4.505, 3.828, 22.556], [9.798, 5.573, 24.518], [8.58, 9.036, 20.624], [1.785, 7.318, 22.757], [6.964, 9.178, 15.175], [5.918, 9.074, 23.04], [6.853, 4.056, 19.695], [10.403, 0.687, 15.143], [7.034, 7.325, 22.747], [2.265, 9.473, 13.86], [4.713, 7.074, 13.589], [4.122, 4.887, 16.521], [4.772, 1.776, 18.832], [9.154, 1.077, 13.912], [4.301, 8.466, 17.196], [6.08, 9.206, 17.278], [4.552, 6.429, 11.805], [7.545, 2.546, 16.5], [6.851, 7.141, 15.932], [9.951, 4.548, 18.553], [1.575, 2.389, 16.412], [7.339, 4.632, 17.638], [3.343, 1.953, 19.899], [5.505, 0.269, 19.278], [4.896, 5.318, 14.226], [9.832, 1.499, 12.431], [0.632, 3.832, 17.306], [5.939, 8.658, 20.732], [3.68, -0.11, 12.831], [4.702, 3.946, 18.85], [4.222, 8.142, 15.371], [2.967, 7.854, 13.256], [4.784, 7.006, 18.403], [4.034, 1.69, 17.149], [6.292, 7.987, 13.572], [7.904, 6.347, 17.156], [6.118, 3.363, 15.553], [8.472, 0.272, 18.811]]}, "run_times": ["melt and quench of 2 cells with the learned potential PET-MAD, 64 runs (173 atoms): 2,261 to 5,002 s each on 4 vCPUs (AMD EPYC, Intel Xeon).", "r²SCAN relaxation, 128 runs (173 atoms): 143 to 1,154 s each on 16 vCPUs (AMD EPYC, Intel Xeon).", "HSE06 single point, 4 runs (173 atoms): 465 to 1,065 s each on 16 vCPUs (AMD EPYC, Intel Xeon)."]}